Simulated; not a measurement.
{"formula": "CaMoO4", "space_group": "I4_1/a", "property": "the band gap in LAK, TASK, mTASK or HLE17, semilocal stand-ins for a hybrid", "method": {"name": "a meta-GGA made for gaps, starting from the crystal as relaxed in r²SCAN", "program": "VASP 6.6.1", "settings": {"functional": "mTASK"}, "run_in": "mTASK", "in_general": "Each meta-GGA is self-consistent on the ground state's structure and magnetic order, without spin–orbit coupling. In our tests against measured gaps, mean errors for s–p semiconductors and wide-gap insulators were: TASK +0.1 and −0.5 eV, mTASK +0.4 and +0.5, LAK −0.2 and −2.4, HLE17 −0.3 and −1.7, and r²SCAN −0.6 and −2.5. All were low for oxides with empty d shells, and TASK averaged −0.7 in oxides and fluorides. VASP gives the levels, and our own scripts find the band edges. Any check in GPAW calls Libxc through a wrapper of our own for LAK and HLE17, and makes some of its PAW files afresh."}, "values": {"band_gap_in_mTASK_in_eV": 4.46, "excess_of_the_least_direct_gap_over_the_band_gap_in_mTASK_in_eV": 0}, "structure": {"origin_choice": 2, "cell": {"a": 5.226, "c": 11.383}, "sites": [["Ca", "4a", 0, 0.25, 0.125], ["Mo", "4b", 0, 0.25, 0.625], ["O", "16f", 0.1506, 0.0075, 0.7097]], "relaxed_in": "r²SCAN", "starting_structure": "a measured one from the Crystallography Open Database"}, "notes_on_the_results": {"notes": ["Band gap in mTASK, by VASP, on the structure that r²SCAN gave: 4.46 eV, direct, at Γ.", "Band gap in r²SCAN itself, by our DFT code in the ground state: 3.80 eV, direct, at Γ."]}, "run_times": {"this_calculation": ["VASP, mTASK ground state and band-edge search (12 atoms, 75 k-points): 2.3 min on 16 vCPUs (AMD EPYC)."]}}